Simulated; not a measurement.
{"formula": "Y0.233Ca0.767Ge", "space_group": "Cmcm", "property": "random alloy", "of": {"alloy": "Y1-xCaxGe", "x": 0.767}, "method": {"name": "r²SCAN on a special quasirandom cell of 60 atoms, at 0 K and without the entropy of mixing", "program": "The DFT code, and icet 4.0 for the arrangement", "known_error": "We have no test on such alloys, and in our tests on eight alloys of two metals, the mixing energy missed the measured or fitted one by 17 meV per atom on average, and by 48 in Cu–Au."}, "notes": ["Neither end member was found to have moments, and the cell was calculated without spin.", "Our list of phases has no other structure of this formula, so none was compared."], "structure": {"cell": {"a": 4.482, "b": 10.787, "c": 3.98}, "sites": [[{"Y": 0.233, "Ca": 0.767}, "4c", 0, 0.1374, 0.25], ["Ge", "4c", 0, 0.4223, 0.25]], "relaxed_in": "r²SCAN", "starting_structure": "one between the relaxed YGe and CaGe, both begun in the structure of YGe, which is a calculated one from the Materials Project"}, "values": {"mixing_energy_meV_per_atom": 25.9, "interaction_parameter_eV_per_shared_site": 0.29, "formation_energy_eV_per_atom": -0.782, "density_g_per_cm3": 4.28, "volume_Å3_per_atom": 24.06, "volume_above_vegards_law_percent": -0.5}, "ground_state": {"method": "r²SCAN", "program": "dft", "energy_above_hull_meV_per_atom": 26}, "notes_on_the_results": {"notes": ["The mixing energy takes the end members on the cell's own k-points, and would be 26.0 meV per atom with them on their usual meshes. In our tests on small cells of metals, the k-points left errors of up to 4 meV per atom in the mixing energy.", "The structure is the supercell's average, in YGe's symmetry, and the atoms lie up to 0.12 Å from its sites. A learned potential took the relaxation's first steps, and DFT finished it.", "The formation energy is relative to fcc Ca, hcp Y (ferromagnetic in r²SCAN, unlike the real metal; the moments lower it by about 40 meV per atom) and diamond Ge."]}, "run_times": {"this_property": ["r²SCAN single point, 14 runs: from 5 s (4 atoms, 120 k-points, spin-polarised) to 14 s (4 atoms, 420 k-points, spin-polarised, light settings) on 4 vCPUs (AMD EPYC), summing to 2.0 min.", "r²SCAN single point, 5 runs: from 5 s (8 atoms, 256 k-points, spin-polarised, light settings) to 5.1 min (60 atoms, 80 k-points) on 16 vCPUs (AMD EPYC), summing to 5.8 min.", "r²SCAN relaxation, 4 runs (4 atoms): from 5 s (160 k-points, 2 steps) to 12 s (420 k-points, 5 steps) on 4 vCPUs (AMD EPYC), summing to 36 s.", "r²SCAN relaxation, 3 runs: from 13 s (4 atoms, 2,304 k-points, 5 steps) to 4.0 min (60 atoms, 36 k-points, 5 steps) on 16 vCPUs, summing to 4.5 min.", "r²SCAN single point with band energies, 2 runs (4 atoms): 10 s (480 k-points, bands at 401 k-points) and 17 s (448 k-points, bands at 347 k-points) on 4 vCPUs (AMD EPYC).", "The learned potential PET-MAD, first guess at the structure, which DFT may not use (4 atoms): 10 s on 4 vCPUs (Intel Xeon).", "The learned potential PET-MAD, relaxations of the shaken end members, with the choice of their supercell (60 atoms): 32 s on 4 vCPUs (AMD EPYC).", "icet and the learned potential PET-MAD, search for a special quasirandom structure, and its relaxation to start DFT from (60 atoms): 35 s on 4 vCPUs (AMD EPYC).", "Together these used 3.1 vCPU-hours.", "Its runs, timed or not, include those on its pure end members."]}}